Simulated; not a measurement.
{"formula": "HgCdTe2", "space_group": "P-4m2", "property": "barrier to an ion's migration", "of": {"ion": "Cd", "charge": 2, "mechanism": "interstitial", "path": "the easiest"}, "method": {"name": "HSE06 in a supercell, on paths from nudged elastic bands in the learned potential PET-MAD", "program": "The DFT code, with UPET 0.3.1 and ASE 3.30 for the paths", "known_error": "In our tests on 21 barriers of charged defects in insulators, nearly all of them vacancies, HSE06 missed the measured one by 0.16 eV on average and was too low in 17, where r²SCAN missed by 0.13 eV."}, "notes": ["The barrier is the least energy, above the lowest form of one isolated interstitial, at which the hops that were found join into an endless path. The energy to make the interstitial, its binding to other defects, and zero-point motion are left out.", "The potential's own values, the hops' lengths and the size corrections come from structures that the learned potential PET-MAD relaxed and DFT didn't. The potential was trained on r²SCAN, and has no notion of charge.", "Each energy has its own size correction, for the strain between the defect and its periodic copies, which the potential finds in a cell of 320 atoms.", "HSE06 samples the supercell's whole zone with a mesh of 4 k-points.", "Fixed settings of the search for hops, unless a run says otherwise: BFGS relaxes the defect's forms to 0.015 eV/Å or for 150 steps, whichever comes first. A band starts with 5 to 9 images between its ends, and has springs of 1 eV/Å² and the improved tangent. FIRE moves it to 0.3 eV/Å or for 25 steps, and then, with its top image climbing and looser limits for the others, to 0.04 eV/Å or for 80 steps. A band that passes a resting place is split there. A top image that hasn't settled is then moved on its own, by BFGS. A hop is given up if its ends relax to other places, if over 0.12 eV/Å is left on its top image, or if an atom jumps over 2.2 Å between images. In a larger cell BFGS relaxes each form and saddle to 0.01 eV/Å or for 110 steps, with a saddle kept from moving along its band. Any band still running 120 minutes into the search is stopped, and so is any relaxation at 180 minutes.", "Fixed settings of DFT's correction of a hop: it takes up to 10 quasi-Newton steps, which start from the potential's force constants and move no atom over 0.2 Å. They end once the next is predicted to change the energy by under 0.02 eV, or 0.06 after the last that is allowed, and that change is added. A saddle whose first forces reach 0.15 eV/Å (rms) is also tested by a step off it, if any step is left. HSE06 takes its own such steps after the semilocal functional's, from that one's geometry and force constants wherever it has settled the cell.", "The values leave out spin–orbit coupling.", "The remaining notes are on the crystal's structure and ground state.", "The ground state's two gaps alone don't show whether spin–orbit coupling has inverted the bands.", "With spin–orbit coupling a gap in r²SCAN+rVV10 is usually too narrow, unless the bands are inverted, so it needn't be nearer the real one than the gap without."], "caution": "Some of these results are doubtful; see the notes after them.", "values": {"barrier_eV": 0.57, "path_crosses_the_crystal": "in all three directions", "hops_calculated_in_DFT": [{"between": "form A and form C", "length_Å": 2.49, "direction": "in the ac plane", "saddle_above_the_lowest_form_eV": 0.57}, {"between": "form C and form C", "length_Å": 0.78, "direction": "along a", "saddle_above_the_lowest_form_eV": 0.57}, {"between": "form B and form C", "length_Å": 2.86, "saddle_above_the_lowest_form_eV": 0.57}], "energy_above_the_lowest_form_eV": {"form A": 0.0, "form C": 0.58}, "size_correction_in_the_barrier_eV": 0.05, "by_the_learned_potential_alone": {"barrier_eV": 0.55, "energies_along_the_limiting_hop_without_size_correction_eV": [0.0, 0.08, 0.22, 0.34, 0.47, 0.5, 0.49], "limiting_hop_bows_by_Å": 0.1}}, "structure": {"cell": {"a": 4.615, "c": 6.511}, "sites": [["Hg", "1a", 0, 0, 0], ["Cd", "1c", 0.5, 0.5, 0.5], ["Te", "2g", 0, 0.5, 0.2511]], "relaxed_in": "r²SCAN+rVV10", "starting_structure": "an ordered model of a disordered alloy, made by putting other elements into a structure from the Materials Project or the Crystallography Open Database and relaxing it with the learned potential PET-OMat"}, "ground_state": {"method": "r²SCAN+rVV10", "program": "dft", "energy_above_hull_meV_per_atom": 5, "magnetic_order": "none"}, "notes_on_the_results": {"notes": ["The supercell has 64 atoms and repeats every 13.1 Å, with the crystal's lattice held. The interstitial is made by adding Cd²⁺, against a uniform background charge, so no polaron goes with it. The lattice is r²SCAN+rVV10's, and HSE06's own could give another barrier. Nothing is added to HSE06 for the dispersion forces that the ground state's method has. The potential has no notion of charge, so its own energies may be those of another charge.", "As the potential relaxes it, without DFT, the interstitial can rest in several forms. Form A is at (0.00, 0.00, 0.50), with 4 Te at 2.88 Å and 2 Hg at 3.44 Å. Form B, which is 0.25 eV higher, is at (0.50, 0.50, 0.00), with 4 Te at 2.86 Å and 4 Hg at 3.46 Å. Form C, which is 0.55 eV higher, is at (0.42, 0.00, 0.25), with 4 Te at 2.96 to 3.33 Å and 2 Hg at 2.97 to 3.06 Å. Form D, which is 0.76 eV higher, is a pair of Cd atoms 3.00 Å apart, in place of one on a site of Cd.", "The limiting hop runs uphill nearly all the way, so the barrier is the interstitial's own energy at its upper end, from which it has next to no barrier against falling back.", "Where the potential has the limiting hop's saddle, the moving Cd has 3 Te at 2.93 to 3.03 Å and 2 Hg at 3.07 to 3.20 Å (of the other atoms the nearest is Cd, at 3.09 Å). If its nearest Te at the saddle had stayed where they are in the perfect crystal, they would be 2.97 to 3.11 Å away.", "For comparison, r²SCAN+rVV10 by the DFT code puts the limiting saddle 0.47 eV above the same form of the interstitial, with the same correction for the cell's size, where HSE06 has 0.55.", "On the interstitial as r²SCAN+rVV10 had relaxed it, HSE06 found forces of 0.04 eV/Å (rms), so small that the gain from relaxing was only estimated. On the saddle as r²SCAN+rVV10 had relaxed it, HSE06 found forces of 0.04 eV/Å (rms), and took 1 step, which moved atoms by up to 0.11 Å.", "To the potential this lattice is squeezed, with a mean pressure of 0.8 GPa, which can shift its own values.", "In the supercell the potential has 0.50 eV for the saddle that limits its own easiest path, and on the same structures, with no atom moved, a second potential, PET-OMat, has 0.35 eV.", "The search follows a limited number of forms and hops, and can miss a lower path. Of 13 candidate hops, 6 were followed to a saddle.", "The remaining notes are on the crystal's structure and ground state.", "In r²SCAN+rVV10, a gap as narrow as this crystal's is often half the real one, or less."]}, "run_times": {"this_property": ["HSE06 single point (4 atoms, 64 k-points): 11 s on 16 vCPUs (AMD EPYC).", "HSE06 single point, 7 runs (65 atoms, 4 k-points, charged cell): 2.2 to 8.3 min each on 32 vCPUs, summing to 23 min.", "r²SCAN+rVV10 single point (4 atoms, 64 k-points): 5 s on 4 vCPUs (AMD EPYC).", "r²SCAN+rVV10 single point, 9 runs (65 atoms, 4 k-points, charged cell): 30 to 40 s each on 16 vCPUs (AMD EPYC), summing to 5.2 min.", "The learned potential PET-MAD, relaxations and nudged elastic bands for an interstitial's hops (65 atoms, at least 6 paths, minima and saddles relaxed again with 321 atoms): 2.8 min on 16 vCPUs (AMD EPYC).", "The learned potential PET-MAD, finite-difference Hessian to precondition DFT's steps, 5 runs (65 atoms): 36 to 44 s each on 4 vCPUs (AMD EPYC), summing to 3.4 min.", "Together these used 15 vCPU-hours."]}}